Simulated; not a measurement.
{"formula": "LaIr2SnP", "space_group": "P4/nmm", "property": "surface energy and work function", "of": {"face": "(0 0 1)", "terminations": ["half a plane of La, with Ir at 1.34 Å beneath it as cut", "half a plane of La, with Sn at 1.35 Å beneath it as cut"]}, "method": {"name": "r²SCAN on a slab", "program": "dft", "known_error": "In our r²SCAN tests, work functions were 0.2 eV too low on average and up to 0.7 (37 faces of 16 crystals), and five elements' mean surface energies within 21% of measurement; compounds' are untested."}, "notes": ["The surface stress is rough: in our test on one face of a metal, it went from 0.8 to 1.9 N/m with the mesh and the thickness.", "The cut leaves half of one plane on each side, and a face that ends in a whole plane can have very different values.", "The cut breaks 23.2 La–Ir (3.23 to 3.55 Å), 10.3 La–P (3.17 Å), 10.3 La–Sn (3.39 Å) and 5.2 Ir–Sn (2.69 Å) bonds per nm², for the two new faces together.", "The slab's two sides differ, so its energy and stress are their means, and any pair of numbers is in the order of the terminations.", "The slab is bare and stoichiometric. A learned potential (PET-OMat) chose its cut and starting positions, from which r²SCAN relaxed it, with its middle held. A reconstruction may have been missed, and no other thickness was tried.", "The values leave out spin–orbit coupling."], "caution": "Some of these results are doubtful; see the notes after them.", "structure": {"origin_choice": 2, "cell": {"a": 4.403, "c": 10.144}, "sites": [["La", "2c", 0.25, 0.25, 0.275], ["Ir", "2a", 0.75, 0.25, 0], ["Ir", "2c", 0.25, 0.25, 0.593], ["Sn", "2c", 0.25, 0.25, 0.8584], ["P", "2b", 0.75, 0.25, 0.5]], "relaxed_in": "r²SCAN", "starting_structure": "a calculated one from the Open Quantum Materials Database", "slab": {"atoms": 40, "thickness_A": 20.3, "surface_cell": {"a": 4.4, "b": 8.81, "gamma": 90.0}}}, "values": {"mean_surface_energy_J_per_m2": 1.44, "work_function_eV": [2.36, 2.88], "mean_tensile_surface_stress_averaged_over_directions_N_per_m": 0.8, "outer_atoms_move_out_from_slab_middle_A": [{"La": -0.27}, {"La": -0.67}]}, "ground_state": {"method": "r²SCAN", "program": "dft", "energy_above_hull_meV_per_atom": 8, "magnetic_order": "none"}, "notes_on_the_results": {"notes": ["The final run, on a finer mesh than the relaxation's, leaves forces of up to 0.12 eV/Å, so the moves are rough.", "Another cut of this face gives 1.37 J/m², as the mean of its two sides."]}, "run_times": {"this_property": ["The learned potential PET-OMat, first guess at the structure, which DFT may not use (10 atoms): 9 s on 4 vCPUs (AMD EPYC).", "The learned potential PET-OMat, screening and relaxations of candidate slabs, 4 runs (at most 112 atoms): from 35 s (1 face) to 3.7 min (13 faces) on 16 vCPUs, summing to 6.1 min.", "r²SCAN relaxation in a fixed cell, 4 runs (cell with vacuum): from 46 s (20 atoms, 81 k-points, 6 steps) to 2.1 min (30 atoms, 36 k-points, 7 steps) on 16 vCPUs, summing to 5.5 min.", "r²SCAN single point, 8 runs: from 10 s (10 atoms, 1,183 k-points) to 54 s (30 atoms, 65 k-points, cell with vacuum) on 16 vCPUs, summing to 4.2 min.", "Together these used 4.2 vCPU-hours.", "These runs were for 4 cuts of its faces together."]}}